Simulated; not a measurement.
{"formula": "SrCu4Sn2", "space_group": "I4/mcm", "property": "dilute substitutional solute", "of": {"solute": "Zn"}, "method": {"name": "r²SCAN supercell, relaxed in a fixed cell and corrected for its strain", "program": "dft", "known_error": "In pure non-magnetic metals, plain r²SCAN missed 22 measured heats of solution by 0.13 eV on average and up to 0.5, 32 changes of volume by 0.6 Å³ and up to 3.8, with transition metals' the worst, and 18 bindings with a vacancy by 0.07 eV and up to 0.2, and all three heats at saturation were 0.3 to 0.7 eV too high; no compound was checked."}, "notes": ["One atom of Zn took the place of one of Cu or Sn or Sr in a supercell of 56 atoms that repeats every 11.3 Å, and the atoms were relaxed in the fixed cell. Each of three unlike sites was calculated.", "The values leave out spin–orbit coupling."], "caution": "Some of these results are doubtful; see the notes after them.", "values": {"replaces": "Cu", "heat_of_solution_from_its_element_eV": 0.02, "chemical_potential_of_the_replaced_atom_for_that_heat_from_its_element_eV": 0.0, "heat_of_solution_at_saturation_eV": 0.32, "change_of_volume_Å3_per_solute_atom": 4.4}, "structure": {"cell": {"a": 8.182, "c": 7.737}, "sites": [["Sr", "4a", 0, 0, 0.25], ["Cu", "16l", 0.1334, 0.6334, 0.1605], ["Sn", "8h", 0.3372, 0.8372, 0]], "relaxed_in": "r²SCAN", "starting_structure": "a calculated one from the Materials Project"}, "ground_state": {"method": "r²SCAN", "program": "dft", "energy_above_hull_meV_per_atom": 34, "magnetic_order": "none"}, "notes_on_the_results": {"notes": ["Its heat of solution on Cu is 0.02 eV, counted from hcp Zn (space group P6_3/mmc). By these energies the host lies above a mixture of other phases, and so can't grow in equilibrium. The conditions that those would set stand in for its growth, and of them the one that favours the solute most is taken, with a chemical potential, counted from the element at 0 K, of 0.00 eV for Cu, in equilibrium with elemental Cu. The heat would be 0.12 eV on Sn and 1.11 eV on Sr, in the growth that favours each. So those differences needn't be site preferences. The Zn prefers the site of Cu to that of Sn by 0.29 eV where the host is grown poorest in Cu or Sr, and the site of Cu to that of Sn by 0.10 eV where it is poorest in Sn. At saturation the heat on Cu is 0.32 eV, with chemical potentials, counted from the elements at 0 K, of −0.30 eV for Zn and 0.00 eV for Cu, in equilibrium with elemental Cu and solid Cu₃Zn (structure by analogy). That heat depends on how stable solid Cu₃Zn really is, for which only a predicted structure was used. The higher the heat at saturation, the less dissolves. The host lies 34 meV per atom above its competing phases of other formulas, and is taken as level with them for the chemical potentials, which is a convention: setting them by the host and some of those phases could move a heat by many times that much.", "With the Zn on Cu, relaxing moves the nearest atoms: 3 Cu by under 0.01 Å on average; 4 Sn by 0.06 Å outwards on average. The Zn ends 0.04 Å off the site, and as nearest neighbours has 3 Cu at 2.47 to 2.56 Å and 4 Sn at 2.70 to 2.78 Å. By the cell's stress and the host's bulk modulus, each atom of Zn would swell the crystal by 4.4 Å³, or 24% of a mean atom's volume. This state has no moments, and no run started with one on the solute.", "On Sn the Zn would change the volume by −7.2 Å³, and has 8 Cu at 2.53 to 2.61 Å. On Sr it would change the volume by −3.6 Å³, ends 1.01 Å off the site, and has 4 Cu at 2.53 to 2.61 Å and 2 Sn at 2.94 Å.", "No site between the atoms was calculated. Each cell was relaxed again after the Zn had been pushed 0.3 Å off its place, so that no symmetry could hold it. That lowered the cell's energy by 0.22 eV for the lone Zn on Sr, and the results above are for that form. A lower form may still have been missed. Zero-point motion and the entropy of vibrations are left out."]}, "run_times": {"this_property": ["Choice of a supercell: 2 s on 16 vCPUs (AMD EPYC).", "r²SCAN single point, 11 runs: from 9 s (14 atoms, 500 k-points) to 4.9 min (56 atoms, 5×5×5 k-mesh) on 16 vCPUs, summing to 21 min.", "r²SCAN relaxation in a fixed cell, 10 runs (56 atoms, 16 k-points): from 15 s (4 steps) to 3.0 min (7 steps) on 16 vCPUs, summing to 13 min.", "Together these used 9.2 vCPU-hours.", "Its runs, timed or not, include those on the perfect crystal, but not any shared ones behind its elements' energies and its competing phases."]}}